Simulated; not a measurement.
{"formula": "Ba2PdPtO6", "space_group": "P-3m1", "property": "lattice thermal conductivity", "of": {"temperature_K": 300}, "method": {"name": "harmonic phonons by finite displacements in r²SCAN", "program": "Our DFT code for the forces and phonopy 4.13 for the interpolation, with our own scripts for the force constants and sums", "known_error": "In our tests of r²SCAN, 11 of 136 crystals with a measured structure had an imaginary mode, and in 7 crystals whose lowest mode was at 20i to 73i cm⁻¹, VASP's lay within 9 cm⁻¹ of it."}, "notes": ["The values leave out spin–orbit coupling.", "The remaining notes are on the crystal's structure and ground state.", "In our tests on compounds of Rh, Ir, Pd, Pt or Au with oxygen or a halogen, the gap in r²SCAN was typically 30 to 50% narrower than HSE06's, which may itself be too wide."], "values": {"conductivity_W_per_m_K": null}, "structure": {"cell": {"a": 5.691, "c": 5.366}, "sites": [["Ba", "2d", "1/3", "2/3", 0.2423], ["Pd", "1a", 0, 0, 0], ["Pt", "1b", 0, 0, 0.5], ["O", "6i", 0.1537, 0.8463, 0.7517]], "relaxed_in": "r²SCAN", "starting_structure": "a calculated one from the Alexandria database"}, "ground_state": {"method": "r²SCAN", "program": "our DFT code", "energy_above_hull_meV_per_atom": 32, "magnetic_order": "none"}, "notes_on_the_results": {"notes": ["No conductivity was calculated, since the Boltzmann equation needs every phonon to be real.", "There are imaginary modes at 2 of the 4 wavevectors that were calculated. The lowest calculated mode is 54i cm⁻¹ at Γ. It has 59% of its kinetic energy on Ba, 19% on Pt, 11% on O and 11% on Pd, and moves the atoms mostly along c. Ba moves furthest. So the crystal would distort at 0 K, unless zero-point motion prevents it. Heat can make such a structure stable, which harmonic phonons can't show."]}, "run_times": {"this_property": ["Our DFT code, r²SCAN single point (10 atoms, 6×6×6 k-mesh): 13 s on 4 vCPUs (AMD EPYC).", "Our DFT code, r²SCAN single point, 34 runs: from 7 s (10 atoms, 6×6×6 k-mesh) to 22 s (20 atoms, 108 k-points) on 16 vCPUs (AMD EPYC), summing to 9.0 min.", "Our DFT code, r²SCAN DFPT permittivity and Born charges with their ground state (10 atoms, 5×5×5 k-mesh, further k-points of its own for the field's response): 9 s on 16 vCPUs (AMD EPYC).", "phonopy, phonon spectrum and thermal properties from given force constants (10 atoms): 3 s on 4 vCPUs (AMD EPYC).", "phonopy, phonon density of states from given force constants (10 atoms): 2 s on 4 vCPUs (AMD EPYC).", "Together these used 2.5 vCPU-hours."]}}